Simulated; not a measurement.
{"formula": "K3Mn2Br2F5", "space_group": "I4/mmm", "property": "refractive index and optical absorption", "method": {"name": "r²SCAN+U by independent particles, moved to HSE06's gap, without excitons, local fields, phonons or spin–orbit coupling", "program": "dft", "known_error": "We have no test on magnets, and in our tests on 54 other crystals with direct gaps over 1.2 eV, it missed the refractive index measured below the gap by 3% on average."}, "notes": ["In a magnet one shift for all transitions is crude, and those within an ion's own shell, which colour many such crystals, are missing.", "The onsets share the error of HSE06's gap. We have no test on such salts of divalent manganese, and in our tests on ten ionic halides without moments, to which it gave 4 to 6 eV, HSE06 was 1.1 to 2.6 eV narrower than the measured band gap.", "The remaining notes are on the crystal's structure and ground state.", "In our tests on five chlorides and bromides, the gap in r²SCAN with a U was up to 1.5 eV too narrow. We have tested no fluoride, whose gap may be several eV too narrow.", "r²SCAN+U can choose the wrong magnetic order, or give one to a crystal that really has none."], "structure": {"cell": {"a": 4.321, "c": 24.413}, "sites": [["K", "2a", 0, 0, 0], ["K", "4e", 0, 0, 0.1617], ["Mn", "4e", 0, 0, 0.4152], ["Br", "4e", 0, 0, 0.3062], ["F", "2b", 0, 0, 0.5], ["F", "8g", 0, 0.5, 0.0816]], "relaxed_in": "r²SCAN+U (U = 1.7 eV on Mn)", "starting_structure": "a calculated one from the Alexandria database"}, "values": {"refractive_index_at_long_wavelengths": 1.6, "electronic_permittivity": 2.55, "refractive_index_at_589_nm": 1.62, "refractive_index_at_589_nm_by_polarisation": {"across c": 1.6, "along c": 1.65}, "birefringence_at_long_wavelengths": 0.044, "birefringence_at_589_nm": 0.049, "abbe_number": 50, "onset_of_direct_absorption_at_1_per_μm_eV": 5.82, "onset_above_band_gap_eV": 0.6, "onset_of_direct_absorption_at_10_per_μm_eV": 7.05, "direct_absorption_at_589_nm_per_μm": 0, "efficiency_of_an_ideal_solar_cell_0.5_μm_thick_by_direct_absorption_percent": 0.0}, "ground_state": {"method": "r²SCAN+U", "program": "dft", "energy_above_hull_meV_per_atom": 20, "magnetic_order": "antiferromagnetic"}, "notes_on_the_results": {"notes": ["Every transition is moved up by 0.85 eV, which makes the least direct gap 5.45 eV, as in HSE06. The band gap in HSE06 is 5.22 eV, and without phonons nothing is absorbed between the two.", "The transition across r²SCAN+U's least direct gap is weak: its Kane energy 2|p|²/m is 0.29 eV, as a mean over polarisations (0.00 across c and 0.87 along c). That is summed over the 2 transitions within about 0.03 eV of the lowest. The first transition at that point whose mean Kane energy is 1 eV or more lies 0.40 eV higher.", "Direct absorption that is under 1 per μm, but can still matter in a thick piece, begins at the least direct gap of 5.45 eV.", "Some polarisation reaches 1 per μm at 5.51 eV, and at 5.88 eV all of them do, a spread of 0.37 eV. By axis, it is first reached at 5.88 eV across c and 5.51 eV along c.", "Up to 12 eV, the mean ε₂, smoothed by 0.1 eV, has peaks of 3.6 at 9.6 eV and 3.0 at 11.0 eV."]}, "run_times": {"this_property": ["HSE06 single point with band energies (24 atoms, 15 k-points, bands at 6 k-points, spin-polarised): 38 s on 16 vCPUs (Intel Xeon).", "r²SCAN+U single point with independent-particle optics (24 atoms, 100 k-points, 215 bands, k·p interpolation between the k-points, spin-polarised): 84 s on 16 vCPUs (Intel Xeon).", "r²SCAN+U single point with independent-particle optics (24 atoms, 100 k-points, 1 k-point for the optics, 73 empty bands, spin-polarised): 85 s on 16 vCPUs (Intel Xeon).", "Together these used 55 vCPU-minutes."]}}